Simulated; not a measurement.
{"formula": "Ba7Fe7F34", "space_group": "C2/m", "property": "band gap and magnetic moments under pressure", "method": {"name": "r²SCAN+U (U = 2.5 eV on Fe), from cells of slightly less and more volume with the shape and atoms relaxed, at 0 K", "program": "dft", "known_error": "In our tests of r²SCAN on nine mostly stiff crystals without moments, the gap's dE/d ln V was on average 1.0 eV from the measured one and its dE/dP 7 meV per GPa, though a soft crystal's error per GPa can be many times that, and those tests say nothing of a magnet's slopes."}, "notes": ["The remaining notes are on the crystal's structure and ground state.", "In our tests on five chlorides and bromides, the gap in r²SCAN with a U was up to 1.5 eV too narrow. We have tested no fluoride, whose gap may be several eV too narrow.", "r²SCAN+U can choose the wrong magnetic order, or give one to a crystal that really has none."], "caution": "The crystal's structure or ground state is in some doubt; see the notes after the results.", "values": {"gap_slope_with_pressure_meV_per_GPa": -51.2, "gap_slope_with_log_volume_eV": 2.92, "least_direct_gap_slope_with_log_volume_eV": 2.92, "log_moment_slope_with_log_volume": 0.01, "hydrostatic_bulk_modulus_GPa": 57.0}, "structure": {"cell": {"a": 17.067, "b": 11.383, "c": 7.692, "beta": 101.89}, "sites": [["Ba", "2a", 0, 0, 0], ["Ba", "4i", 0.2641, 0, 0.1312], ["Ba", "8j", 0.1412, 0.2989, 0.2975], ["Fe", "2d", 0, 0.5, 0.5], ["Fe", "4i", 0.1745, 0, 0.5413], ["Fe", "8j", 0.1098, 0.243, 0.7993], ["F", "4i", 0.1133, 0, 0.3025], ["F", "4i", 0.2533, 0, 0.7624], ["F", "4i", 0.4359, 0, 0.6829], ["F", "8j", -0.0004, 0.2053, 0.2026], ["F", "8j", 0.085, 0.3621, 0.6117], ["F", "8j", 0.1087, 0.1233, 0.6111], ["F", "8j", 0.1198, 0.3688, 0.9677], ["F", "8j", 0.134, 0.1304, 0.9958], ["F", "8j", 0.2217, 0.2602, 0.8045], ["F", "8j", 0.2392, 0.1182, 0.4552]], "relaxed_in": "r²SCAN+U (U = 2.5 eV on Fe)", "starting_structure": "a calculated one from the Materials Project"}, "ground_state": {"method": "r²SCAN+U", "program": "dft", "energy_above_hull_meV_per_atom": 0, "band_gap_eV": 1.07, "magnetic_order": "ferrimagnetic", "kind_of_order_is_decided_in_this_method": false}, "notes_on_the_results": {"notes": ["With 2% less and more volume (steps of 0.02 in ln V), and the shape and atoms relaxed, in the same magnetic order, the pressure changes by +1.19 and −1.09 GPa, which is a bulk modulus of 57.0 GPa. Each 1% of volume changes a by 0.27%, b by 0.34% and c by 0.38%, and the angles too.", "The r²SCAN+U gap changes by −57 meV when squeezed and by +60 meV when stretched, so dE/d ln V is 2.92 eV and dE/dP is −51.2 meV per GPa.", "The gap stays direct, so the least direct gap has nearly the same slope.", "The integral of the spin density's size, which is 0.70 μB per atom, changes by −0.03% when squeezed and by +0.03% when stretched, so d ln m/d ln V is 0.01. The net moment doesn't change.", "The remaining notes are on the crystal's structure and ground state.", "The magnetic order is undecided, since the lowest states are too close to rank with confidence."]}, "run_times": {"this_property": ["r²SCAN+U relaxation in a fixed cell, 7 runs (48 atoms, 60 k-points, spin-polarised): from 71 s (4 steps) to 8.0 min (7 steps) on 16 vCPUs, summing to 32 min.", "r²SCAN+U single point with band energies, 3 runs (48 atoms, 60 k-points, bands at 37 k-points, spin-polarised): 52 s to 1.8 min each on 16 vCPUs, summing to 4.2 min.", "Together these used 9.5 vCPU-hours."]}}